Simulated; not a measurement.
{"formula": "Ba5As2", "space_group": "C2/c", "property": "band gap", "method": {"name": "HSE06, without phonons or spin–orbit coupling", "program": "dft", "known_error": "In our tests HSE06 closed several narrow gaps, of up to 0.3 eV, and an optical one of 0.75 eV. A zero can also be false where the real crystal has a lower symmetry."}, "caution": "The crystal's structure or ground state is in some doubt; see the notes after the results.", "structure": {"cell": {"a": 18.011, "b": 7.531, "c": 8.738, "beta": 97.59}, "sites": [["Ba", "4e", 0, 0.0876, 0.25], ["Ba", "8f", 0.0883, 0.3945, 0.9234], ["Ba", "8f", 0.2189, 0.0774, 0.33], ["As", "8f", 0.1061, 0.1941, 0.5893]], "relaxed_in": "r²SCAN+rVV10", "starting_structure": "a calculated one from the Alexandria database"}, "values": {"band_gap_eV": 0.0, "sizes_of_the_largest_moments_within_atomic_spheres_μB": {"Ba": 0.14}}, "ground_state": {"method": "r²SCAN+rVV10", "program": "dft", "energy_above_hull_meV_per_atom": 31, "band_gap_eV": 0.0, "magnetic_order": "ferromagnetic", "kind_of_order_is_decided_in_this_method": false}, "notes_on_the_results": {"notes": ["It isn't counted as a half-metal in HSE06: the minority spin has a gap of 0.27 eV, but the Fermi level lies at or beyond its upper edge.", "The remaining notes are on the crystal's structure and ground state.", "DFT often gives a metal weak moments that the real one lacks, so this one's may not be real."]}, "run_times": {"this_property": ["HSE06 single point with band energies (14 atoms, 30 k-points, bands at 9 k-points, spin-polarised): 79 s on 32 vCPUs (AMD EPYC)."]}}